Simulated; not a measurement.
{"formula": "LaAcTh2As4", "space_group": "P2/m", "property": "electric field gradients and quadrupole couplings", "method": {"name": "r²SCAN+rVV10", "program": "dft", "known_error": "In our tests on 74 crystals, 83 quadrupole couplings of various elements lay typically 10% from the measured ones, and within 25% four times in five, though small ones can be far off."}, "notes": ["The gradients are for atoms at rest. Vzz is the tensor's principal value of largest size. A coupling is the size of eQVzz/h, for the isotope's tabulated quadrupole moment Q (Stone, IAEA, INDC(NDS)-0833, 2021). A site's number counts its element's sites in the structure's order.", "Spin–orbit coupling is left out, which can move the gradients at and beside Th. In our tests it moved some heavy elements' by next to nothing, and Bi's in Bi₂Se₃ by over half."], "structure": {"cell": {"a": 7.491, "b": 4.327, "c": 7.536, "beta": 109.3}, "sites": [["La", "1a", 0, 0, 0], ["Ac", "1e", 0.5, 0.5, 0], ["Th", "1f", 0, 0.5, 0.5], ["Th", "1g", 0.5, 0, 0.5], ["As", "2m", 0.2412, 0, 0.7342], ["As", "2n", 0.2505, 0.5, 0.2627]], "relaxed_in": "r²SCAN+rVV10", "starting_structure": "a calculated one from the Alexandria database"}, "values": {"sites": {"La": {"Vzz_1e21_V_per_m2": -1.39, "asymmetry": 0.3, "isotope": "139La", "quadrupole_coupling_size_MHz": 6.9, "highest_NQR_line_MHz": 1.47}, "Ac": {"Vzz_1e21_V_per_m2": -4.04, "asymmetry": 0.48}, "Th1": {"Vzz_1e21_V_per_m2": 2.9, "asymmetry": 0.07, "isotope": "229Th", "quadrupole_coupling_size_MHz": 218, "highest_NQR_line_MHz": 65.4}, "Th2": {"Vzz_1e21_V_per_m2": 3.02, "asymmetry": 0.34, "isotope": "229Th", "quadrupole_coupling_size_MHz": 227, "highest_NQR_line_MHz": 66.7}, "As1": {"Vzz_1e21_V_per_m2": 1.04, "asymmetry": 0.04, "Vzz_axis": "along its bonds to La and Th", "isotope": "75As", "quadrupole_coupling_size_MHz": 7.81, "highest_NQR_line_MHz": 3.91}, "As2": {"Vzz_1e21_V_per_m2": -1.22, "asymmetry": 0.14, "Vzz_axis": "along its bonds to Ac and Th", "isotope": "75As", "quadrupole_coupling_size_MHz": 9.15, "highest_NQR_line_MHz": 4.59}}}, "ground_state": {"method": "r²SCAN+rVV10", "program": "dft", "energy_above_hull_meV_per_atom": 2, "magnetic_order": "none"}, "notes_on_the_results": {"notes": ["By Löwdin's projections, As1's p orbital along the axis of Vzz holds 1.28 electrons, and the two across it 1.29 each on average; As2's p orbital along the axis of Vzz holds 1.30 electrons, and the two across it 1.29 each on average. These counts move charge from anions to cations, so they compare only between sites with like neighbours, and to about 0.03 electron. In our tests an imbalance of under 0.2 electron followed the gradient poorly.", "At La, Ac, Th1 and Th2, a coarser mesh of k-points may change the gradient by up to a quarter, or by 0.04 × 10²¹ V/m² where it is small.", "We haven't compared a gradient at Ac, Th1 and Th2 with measurement, so the known error doesn't cover it."]}, "run_times": {"this_property": ["r²SCAN+rVV10 single point with electric field gradients, 2 runs (8 atoms): 44 s (1,760 k-points) and 46 s (864 k-points) on 16 vCPUs (Intel Xeon).", "r²SCAN+rVV10 single point (8 atoms, 384 k-points): 35 s on 16 vCPUs (Intel Xeon).", "Together these used 33 vCPU-minutes."]}}